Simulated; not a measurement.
{"formula": "CoAu4Zn5", "space_group": "P4/mmm", "property": "orbital make-up of the electronic states", "method": {"name": "r²SCAN, with Löwdin's projections of the states", "program": "our DFT code", "known_error": "In our tests on 61 crystals, our DFT code and VASP agreed within 0.05 eV on a centre and 1 point on a share nine times in ten, but another choice of orbitals often changes a share by 10 to 60% of itself, and typically moves a centre by 0.1 eV, or by 0.3 for an early metal's d and 0.7 for a metal's p."}, "notes": ["Our DFT code projects the states on free atoms' orbitals, made orthogonal by Löwdin's method, and our own script averages over energy, so counts and shares are approximate.", "A shell's centre is the mean energy of the middle 80% of its filled states, over all its element's atoms, and its marks are the means around their 10% and 90% points. Its count includes its share of the bonds, so a formally empty shell has one too.", "In our tests against measurement (in arXiv:1505.05245 and arXiv:2007.11150), r²SCAN put the d states of Zn and Cd 1.6 to 3.2 eV too high.", "Energies are from the Fermi level, and states are counted down to −12 eV, or −17 for Zn 3d. A shell may have gaps between its marks, so its centre is a mean and needn't be a level. Weight in a distant band can pull a mark far out, and the centre too.", "Densities of states are of both spins, and are converged to about 5%, except beside narrow peaks and in dips. Those at the Fermi level are averaged over about 0.1 eV, so beside a steep edge they take in its tail.", "These states are calculated without spin–orbit coupling, which would split Au 5d.", "The remaining notes are on the crystal's structure and ground state.", "r²SCAN puts the magnetic metals Cr, Fe and Co too low in energy beside many of their compounds, so one that has been made can seem unstable, most of all where that element is among its competing phases.", "r²SCAN can give a metal moments that are too large, or that the real one lacks, and can choose the wrong order."], "caution": "Some of these results are doubtful; see the notes after them.", "structure": {"cell": {"a": 3.119, "c": 15.353}, "sites": [["Co", "1a", 0, 0, 0], ["Au", "2g", 0, 0, 0.1879], ["Au", "2g", 0, 0, 0.395], ["Zn", "1d", 0.5, 0.5, 0.5], ["Zn", "2h", 0.5, 0.5, 0.0844], ["Zn", "2h", 0.5, 0.5, 0.2921]], "relaxed_in": "r²SCAN", "starting_structure": "a calculated one from the Alexandria database"}, "values": {"filled_shells": {"Co 3d": {"electrons_per_atom": 8.0, "centre_eV": -2.24, "lower_mark_eV": -4.0, "upper_mark_eV": -0.9}, "Au 5d": {"electrons_per_atom": 9.8, "centre_eV": -5.17, "lower_mark_eV": -7.3, "upper_mark_eV": -3.7}, "Zn 3d": {"electrons_per_atom": 10.0, "centre_eV": -7.82, "lower_mark_eV": -8.3, "upper_mark_eV": -6.7}}, "states_at_the_fermi_level_per_eV_per_atom": 0.21, "mean_states_per_eV_per_atom_in_ranges_from_the_fermi_level": {"−1.5 to 0 eV": 0.39, "−0.3 to 0 eV": 0.25, "0 to 0.3 eV": 0.23, "0 to 1.5 eV": 0.28}, "shares_at_the_fermi_level_percent": {"Co 3d": 17, "Au 5d": 9, "Zn 3d": 1, "the rest": 73}, "states_at_the_fermi_level_per_eV_per_atom_of_its_element": {"Co 3d": 0.35, "Au 5d": 0.047, "Zn 3d": 0.005}}, "ground_state": {"method": "r²SCAN", "program": "our DFT code", "energy_above_hull_meV_per_atom": 32, "magnetic_order": "antiferromagnetic"}, "notes_on_the_results": {"notes": ["Within 1.5 eV of the Fermi level the density of states, per eV and atom and averaged over about 0.1 eV, is highest (0.81) at the lower end of that range. Within 1.5 eV of the Fermi level it is lowest (0.21) at the Fermi level.", "The rest of the states lies in shells that aren't named, such as most elements' outer s, or in no orbital, as between the atoms. At the Fermi level it is so large that the named shells are a poor description. Most metals' empty p shells aren't projected on, so their neighbours' counts and shares take in part of that weight."]}, "run_times": {"this_property": ["Our DFT code, r²SCAN single point with density of states (20 atoms, 192 k-points, 1,125-point k-mesh for the density of states, spin-polarised): 64 s on 16 vCPUs (AMD EPYC)."]}}